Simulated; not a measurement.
{"formula": "Sr2MgWO6", "space_group": "Fm-3m", "property": "surface energy and band edges", "of": {"face": "(1 1 0)", "termination": "2 O, with Sr2MgWO2 at 1.35 Å beneath it as cut"}, "method": {"name": "r²SCAN on a slab, with HSE06 for the band edges that are marked so", "program": "dft", "known_error": "In our tests on ten faces, ionisation energies were on average 0.4 eV off in HSE06 and 0.8 in r²SCAN, and up to 1.1 and 1.7 too low (MgO), and seven faces' affinities 0.3 and 0.4 eV off on average, and up to 0.9 and 1.2; the surface energy is untested."}, "notes": ["The band edges are the crystal's own, and leave out the face's states in the gap.", "The cut parts a slightly buckled plane of atoms, and a face that ends in the whole plane can have very different values.", "The cut breaks 27.1 Sr–O (2.80 Å) and 9.0 Mg–O (2.04 Å) bonds per nm², for the two new faces together.", "The slab is bare and stoichiometric. A learned potential (PET-OMat) chose its cut and starting positions, from which r²SCAN relaxed it, with its middle held. A reconstruction may have been missed.", "The values leave out spin–orbit coupling.", "The remaining notes are on the crystal's structure and ground state.", "A real form can lie above another if it is made at high pressure or temperature. DFT can also misrank two forms, as r²SCAN puts rutile above anatase, and hcp Co above bcc.", "In a wide-gap oxide of Ti, V, Nb, Ta, Mo or W, the gap in r²SCAN is typically 0 to 15% below the measured edge of absorption, by our tests."], "caution": "Some of these results are doubtful; see the notes after them.", "structure": {"cell": {"a": 7.911}, "sites": [["Sr", "8c", 0.25, 0.25, 0.25], ["Mg", "4a", 0, 0, 0], ["W", "4b", 0.5, 0.5, 0.5], ["O", "24e", 0.2581, 0, 0]], "relaxed_in": "r²SCAN", "starting_structure": "a calculated one from the Materials Project", "slab": {"atoms": 60, "thickness_A": 16.8, "surface_cell": {"a": 5.59, "b": 7.91, "gamma": 90.0}}}, "values": {"surface_energy_J_per_m2": 1.26, "ionisation_energy_eV": 6.36, "electron_affinity_eV": 3.05, "ionisation_energy_hse06_eV": 7.08, "electron_affinity_hse06_eV": 2.75, "gap_at_face_eV": 2.98, "filled_surface_states_above_valence_top_eV": 0.33, "tensile_surface_stress_averaged_over_directions_N_per_m": 0.1, "outer_atoms_move_out_from_slab_middle_A": {"O": -0.09}}, "ground_state": {"method": "r²SCAN", "program": "dft", "energy_above_hull_meV_per_atom": 6, "magnetic_order": "none"}, "notes_on_the_results": {"notes": ["Relaxed in a learned potential, the crystal itself gains a little by distorting, which may have lowered this surface energy by up to 0.06 J/m².", "The remaining notes are on the crystal's structure and ground state.", "The crystal lies 6 meV per atom above another structure of this formula, one from the Materials Project in space group I4/m."]}, "run_times": {"this_property": ["The learned potential PET-OMat, first guess at the structure, which DFT may not use (10 atoms): 11 s on 4 vCPUs (AMD EPYC).", "The learned potential PET-OMat, screening and relaxations of candidate slabs, 3 runs (at most 128 atoms): from 59 s (1 face) to 9.1 min (8 faces) on 16 vCPUs (AMD EPYC), summing to 13 min.", "r²SCAN relaxation in a fixed cell, 8 runs (cell with vacuum): from 12 s (30 atoms, 9 k-points, 6 steps) to 56 s (100 atoms, 6 k-points, 9 steps) on 16 vCPUs (AMD EPYC), summing to 3.2 min.", "r²SCAN single point, 11 runs: from 7 s (10 atoms, 112 k-points) to 55 s (50 atoms, 16 k-points, cell with vacuum) on 4 vCPUs (AMD EPYC), summing to 5.1 min.", "r²SCAN single point, 5 runs (cell with vacuum): from 13 s (60 atoms, 6 k-points) to 43 s (100 atoms, 12 k-points) on 16 vCPUs (AMD EPYC), summing to 2.2 min.", "r²SCAN single point with band energies, 4 runs (cell with vacuum): from 37 s (50 atoms, 16 k-points, bands at 17 k-points) to 1.8 min (100 atoms, 12 k-points, bands at 18 k-points) on 16 vCPUs (AMD EPYC), summing to 3.9 min.", "r²SCAN single point with band energies (10 atoms, 4×4×4 k-mesh, bands at 1 k-point): 5 s on 4 vCPUs (AMD EPYC).", "HSE06 single point (10 atoms, 4×4×4 k-mesh): 7 s on 16 vCPUs (AMD EPYC).", "HSE06 single point, 4 runs (cell with vacuum): from 24 s (30 atoms, 9 k-points) to 85 s (60 atoms, 6 k-points) on 16 vCPUs (AMD EPYC), summing to 3.0 min.", "Together these used 7.1 vCPU-hours.", "These runs were for 4 cuts of its faces together."]}}